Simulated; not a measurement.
{"formula": "FePt2Zn", "space_group": "P4/mmm", "property": "magnetic moments under pressure", "method": {"name": "r²SCAN, from cells of slightly less and more volume with the shape and atoms relaxed, at 0 K", "program": "dft", "known_error": "In our tests of r²SCAN on three strongly magnetic metals, the net moment's fall with pressure was within 12% of the measured one in two of them, but three times too small in YFe₂, and in 29 crystals whose d ln m/d ln V was 1 or more, another meta-GGA found no magnetic order in half, and typically differed by a factor of two in the rest."}, "notes": ["The values leave out spin–orbit coupling.", "The remaining notes are on the crystal's structure and ground state.", "r²SCAN puts the magnetic metals Cr, Fe and Co too low in energy beside many of their compounds, so one that has been made can seem unstable, most of all where that element is among its competing phases.", "r²SCAN can give a metal moments that are too large, or that the real one lacks, and can choose the wrong order."], "values": {"log_moment_slope_with_log_volume": 0.34, "hydrostatic_bulk_modulus_GPa": 206}, "structure": {"cell": {"a": 2.798, "c": 7.17}, "sites": [["Fe", "1a", 0, 0, 0], ["Pt", "2h", 0.5, 0.5, 0.2495], ["Zn", "1b", 0, 0, 0.5]], "relaxed_in": "r²SCAN", "starting_structure": "a calculated one from the Alexandria database"}, "ground_state": {"method": "r²SCAN", "program": "dft", "energy_above_hull_meV_per_atom": 2, "magnetic_order": "ferromagnetic"}, "notes_on_the_results": {"notes": ["With 2% less and more volume (steps of 0.02 in ln V), and the shape and atoms relaxed, in the same magnetic order, the pressure changes by +4.32 and −3.91 GPa, which is a bulk modulus of 206 GPa. Each 1% of volume changes a by 0.31% and c by 0.37%.", "The integral of the spin density's size, which is 1.03 μB per atom, changes by −0.71% when squeezed and by +0.67% when stretched, so d ln m/d ln V is 0.34. The net moment changes by −0.022 and +0.021 μB per formula unit."]}, "run_times": {"this_property": ["r²SCAN relaxation in a fixed cell, 5 runs (4 atoms, 3,888 k-points, spin-polarised): from 11 s (1 step) to 19 s (3 steps) on 16 vCPUs (AMD EPYC), summing to 81 s."]}}